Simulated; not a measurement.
{"formula": "Sr2AlGeP", "space_group": "P2_1/m", "property": "point defect", "of": {"defect": "C on P's site"}, "method": {"name": "HSE06 supercell at one k-point, with the atoms held where r²SCAN+rVV10 left them after a search in PBEsol, and corrected for its size", "program": "VASP 6.6.1, with our DFT code for the band gap and the permittivities, and pydefect 0.10.1 for the correction"}, "notes": ["Charges from +1 to −1 were calculated, in a supercell of 50 atoms whose images lie 10.9 Å apart. There, at one mean-value k-point, away from Γ, VASP relaxed nine defect structures with PBEsol, and then, with r²SCAN+rVV10, the best at each charge that the defect held. A relaxation stops, often at its first step in the second functional, once it is predicted to gain under 4 meV more in the first or 8 meV in the second, and that gain is counted. One that runs out of steps may have up to 50 meV left. The size correction (after Kumagai and Oba) uses a static permittivity of 17 to 22 by axis.", "Only the nearest neighbours are listed, so longer bonds may be left out."], "caution": "The crystal's structure or ground state is in some doubt; see the notes after the results.", "values": {"host_band_gap_eV": 0.68, "stable_charges": [0, -1], "transition_levels": [{"charges": "0/-1", "above_valence_band_eV": 0.27, "below_conduction_band_eV": 0.41}]}, "structure": {"cell": {"a": 7.521, "b": 4.246, "c": 9.296, "beta": 107.16}, "sites": [["Sr", "2e", 0.176, 0.25, 0.4004], ["Sr", "2e", 0.2295, 0.25, 0.9625], ["Al", "2e", 0.5078, 0.25, 0.7311], ["Ge", "2e", 0.6812, 0.25, 0.3031], ["P", "2e", 0.8235, 0.25, 0.8238]], "relaxed_in": "r²SCAN+rVV10", "starting_structure": "a calculated one from the Alexandria database"}, "ground_state": {"method": "r²SCAN+rVV10", "program": "our DFT code", "energy_above_hull_meV_per_atom": 47, "magnetic_order": "none"}, "notes_on_the_results": {"notes": ["VASP then ran HSE06 on three of the defect's structures and on the perfect cell, with the atoms held. Those are the states that were stable in r²SCAN or might become so, and the hybrid hasn't tested any other charge. The valence-band top is the perfect cell's highest level, moved by r²SCAN's step from its k-point to the true top, and the gap of 0.7 eV is HSE06's by our DFT code.", "As the Fermi level rises through the gap, the defect's charge goes from 0 to −1. (0/−1) lies 0.27 eV above the valence-band top and 0.41 eV below the conduction-band bottom. No positive state was found to be stable in the gap.", "Counting from the valence-band top, the study from r²SCAN+rVV10's energies, in the same gap, has (0/−1) at 0.28 eV.", "At a charge of −1, it has 1 Al at 1.91 Å and 5 Sr at 2.70 to 2.82 Å, where P had 1 Al at 2.27 Å and 5 Sr at 2.94 to 3.01 Å. At a charge of 0, with one unpaired electron and 63% of the atoms' spin on one C, it has 1 Al at 1.92 Å and 5 Sr at 2.79 to 2.90 Å, where P had 1 Al at 2.27 Å and 5 Sr at 2.94 to 3.01 Å.", "The remaining notes are on the crystal's structure and ground state.", "In r²SCAN+rVV10, a gap as narrow as this crystal's is often half the real one, or less."], "on_the_method": {"known_error": "Only two deep acceptors' levels were checked, which were 0.06 and 0.13 eV deeper than measured."}}, "run_times": {"this_property": ["Our DFT code, r²SCAN single point, 2 runs (10 atoms): 9 s (36 k-points) and 24 s (144 k-points) on 4 vCPUs (AMD EPYC).", "Our DFT code, r²SCAN single point with band energies (10 atoms, 84 k-points, bands at 142 k-points): 16 s on 16 vCPUs (AMD EPYC).", "Our DFT code, r²SCAN single point with band energies, 3 runs (10 atoms, 84 k-points): from 18 s to 19 s (both of those: bands at 30 k-points) on 4 vCPUs (AMD EPYC), summing to 55 s.", "Our DFT code, HSE06 single point with band energies (10 atoms, 48 k-points, bands at 4 k-points): 1.9 min on 16 vCPUs (Intel Xeon).", "Our DFT code, r²SCAN single point with band energies (10 atoms, 72 k-points, bands at 4 k-points): 12 s on 4 vCPUs (Intel Xeon).", "Our DFT code, r²SCAN DFPT Γ-point phonons, permittivity and Born charges with their ground state (10 atoms, 84 k-points, 360-point k-mesh for the density and further k-points of its own for the field's response): 4.4 min on 16 vCPUs (Intel Xeon).", "pydefect, finite-size charge corrections, 16 runs: 2 to 4 s each on 4 vCPUs, summing to 40 s.", "Its runs, timed or not, include those on the perfect crystal, and the semilocal search for the defect's structures."]}}